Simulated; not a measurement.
{"formula": "MgGaRhO4", "space_group": "Imma", "property": "refractive index and optical absorption", "method": {"name": "r²SCAN by independent particles, moved to HSE06's gap, without excitons, local fields, phonons or spin–orbit coupling", "program": "dft"}, "notes": ["If this gap lies between the filled and the empty d levels of Rh, excitations within that shell can absorb light far below it.", "The onsets share the error of HSE06's gap. In our tests on 13 compounds of Ru, Rh or Os without moments, to which it gave under 2.3 eV, HSE06's gap was always wider than the measured one, by 0.35 eV on average.", "Coordinates of k are in the reciprocal axes of the conventional cell."], "caution": "Some of these results are doubtful; see the notes after them.", "structure": {"cell": {"a": 5.859, "b": 5.975, "c": 8.351}, "sites": [["Mg", "4c", 0.25, 0.25, 0.25], ["Ga", "4e", 0, 0.25, 0.637], ["Rh", "4a", 0, 0, 0], ["O", "8h", 0, 0.0114, 0.2457], ["O", "8i", 0.2409, 0.25, 0.0006]], "relaxed_in": "r²SCAN", "starting_structure": "a calculated one from the Alexandria database"}, "values": {"refractive_index_at_long_wavelengths": 2.1, "electronic_permittivity": 4.43, "refractive_index_at_589_nm": 2.17, "refractive_index_at_589_nm_by_polarisation": {"along a": 2.17, "along b": 2.19, "along c": 2.15}, "birefringence_at_long_wavelengths": 0.031, "birefringence_at_589_nm": 0.041, "abbe_number": null, "onset_of_direct_absorption_at_1_per_μm_eV": 3.45, "onset_above_band_gap_eV": 0.87, "onset_of_direct_absorption_at_10_per_μm_eV": 3.73, "direct_absorption_at_589_nm_per_μm": 0, "efficiency_of_an_ideal_solar_cell_0.5_μm_thick_by_direct_absorption_percent": 1.4}, "ground_state": {"method": "r²SCAN", "program": "dft", "energy_above_hull_meV_per_atom": 0, "magnetic_order": "none"}, "notes_on_the_results": {"notes": ["The shift to HSE06's gap, of 1.52 eV, is probably set by d or f levels. It would then be false for the other transitions, and this spectrum far from the real one.", "Every transition is moved up by 1.52 eV, which makes the least direct gap 2.58 eV, as in HSE06. That is also its band gap.", "The transition across r²SCAN's least direct gap, at the zone-boundary point k = (0, 0, 1), is forbidden or nearly so: its Kane energy 2|p|²/m is under 0.01 eV. No transition at that point up to 3.0 eV higher has a mean Kane energy of 1 eV.", "Direct absorption that is under 1 per μm, but can still matter in a thick piece, begins at the least direct gap of 2.58 eV.", "Some polarisation reaches 1 per μm at 3.44 eV, and at 3.55 eV all of them do, a spread of 0.11 eV. By axis, it is first reached at 3.44 eV along a, 3.49 eV along b and 3.55 eV along c.", "Up to 10 eV, the mean ε₂, smoothed, has peaks of 1.9 at 4.8 eV and 7.9 at 7.4 eV.", "The mean index rises by 0.0557 from 656 to 486 nm, for an Abbe number of 21.0, which doesn't count, since the crystal absorbs at or near those wavelengths.", "Sunlight (AM1.5G) offers 5.3 mA/cm² above the band gap of 2.58 eV, of which a film 500 nm thick on a mirror, with no reflection at its front, absorbs 0.7. With only the radiative loss of a perfect absorber with that gap, a film's efficiency would be 1.4%. That is as uncertain as the absorption near the edge.", "The shift exceeds the gap that it corrects, so the strength of the absorption near the edge is uncertain.", "The remaining notes are on the crystal's structure and ground state.", "In our tests on compounds of Rh, Ir, Pd, Pt or Au with oxygen or a halogen, so narrow a gap in r²SCAN was typically 45 to 65% narrower than HSE06's, which may itself be too wide."], "on_the_method": {"known_error": "In our test on pyrite, in which so large a shift was set by d levels, this method put the edge of absorption over 1 eV too high."}}, "run_times": {"this_property": ["HSE06 single point with band energies (14 atoms, 5×5×5 k-mesh, bands at 2 k-points): 26 s on 16 vCPUs (AMD EPYC).", "r²SCAN single point with independent-particle optics, 2 runs (14 atoms, 5×5×5 k-mesh): 14 s (1 k-point for the optics, 28 empty bands) and 2.4 min (46 empty bands) on 4 vCPUs (AMD EPYC).", "Together these used 17 vCPU-minutes."]}}